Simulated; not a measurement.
{"formula": "HfTiTa14", "space_group": "Cmmm", "property": "plasma frequency and Fermi velocity", "method": {"name": "r²SCAN", "program": "The DFT code and BoltzTraP2 26.3.1", "known_error": "In our tests on 28 metals, its plasma frequencies missed the measured ones by 13% in the median and were mostly too high, most of all in the magnets Fe and FeSn, at 1.7 and 2.6 times the measured."}, "notes": ["BoltzTraP2 interpolated the bands from 12844 irreducible k-points. The sums over the Fermi surface are at 300 K, without spin–orbit coupling. The plasma frequency is Drude's, unscreened. All electrons are taken to have one mean free path λ, which isn't calculated. Correlations that make electrons heavier are left out."], "structure": {"cell": {"a": 6.617, "b": 9.4, "c": 9.359}, "sites": [["Hf", "2a", 0, 0, 0], ["Ti", "2b", 0.5, 0, 0], ["Ta", "2c", 0.5, 0, 0.5], ["Ta", "2d", 0, 0, 0.5], ["Ta", "4e", 0.25, 0.25, 0], ["Ta", "4f", 0.25, 0.25, 0.5], ["Ta", "8n", 0, 0.2493, 0.2483], ["Ta", "8o", 0.2552, 0, 0.2568]], "relaxed_in": "r²SCAN", "starting_structure": "a calculated one from the Alexandria database"}, "values": {"plasma_frequency_eV": 5.94, "rms_fermi_velocity_1e5_m_per_s": 4.27, "resistivity_times_mean_free_path_1e-16_ohm_m2": 6.5, "lowest_plasma_frequency_eV": 5.12, "highest_plasma_frequency_eV": 7.11, "resistivity_times_mean_free_path_along_best_axis_1e-16_ohm_m2": 4.58, "resistivity_times_mean_free_path_along_worst_axis_1e-16_ohm_m2": 8.64}, "ground_state": {"method": "r²SCAN", "program": "dft", "energy_above_hull_meV_per_atom": 58, "magnetic_order": "none"}, "notes_on_the_results": {"notes": ["The plasma frequency is 7.11 eV along a, 5.39 along b and 5.12 along c, with a root mean square of 5.94. On their own k-mesh, these sums have 1.35 states per eV and atom at the Fermi level.", "The resistivity times λ is 4.58 × 10⁻¹⁶ Ω m² along a, 7.82 along b and 8.64 along c, with a harmonic mean of 6.50."]}, "run_times": {"this_property": ["r²SCAN single point with band energies, 34 runs (16 atoms, 144 k-points): from 20 s (bands at 55 k-points) to 2.3 min (bands at 886 k-points) on 16 vCPUs (Intel Xeon), summing to 52 min.", "BoltzTraP2, band interpolation and Boltzmann transport, 5 runs (16 atoms): from 5 s (17 bands, 55 irreducible k-points) to 34 s (18 bands, 2,316 irreducible k-points) on 4 vCPUs, summing to 62 s.", "BoltzTraP2, band interpolation and Boltzmann transport, 2 runs (16 atoms, 18 bands): 2.3 min (6,203 irreducible k-points) and 11 min (12,844 irreducible k-points) on 32 vCPUs.", "Together these used 21 vCPU-hours."]}}